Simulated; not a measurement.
{"title": "On bare MgO(100), one Mg atom takes 2 Cl and then 1 NH₃", "sort": "ligand addition", "process": "A model of a step in thermal atomic layer etching. Materials and reagents are varied systematically, so this pair needn't be a known or workable etch.", "surface": "bare MgO(100). The reacting atom is one of the top Mg atoms, chosen for its low coordination. It starts with 5 O as neighbours.", "notation": "Each energy is that of its equation's right side less the left, so it's negative where energy is released. What isn't in square brackets is a gas.", "series": [{"series": "On oxides, a metal atom takes 2 Cl and then 1 NH₃", "what_changes": "the surface", "here": "bare MgO(100)"}, {"series": "On the (100) face of a rock-salt oxide, a metal atom takes 2 Cl and then 1 NH₃", "what_changes": "the compound", "here": "MgO"}, {"series": "On bare MgO(100), one Mg atom takes 2 Cl and then 1 of a neutral base", "what_changes": "the ligand", "here": "NH₃"}, {"series": "On bare MgO(100), one Mg atom takes 2 Cl and then one NH₃ after another", "what_changes": "their number", "here": 1}], "method": {"slab": "The slab was cut from the bulk crystal, with 3 planes, of which the lowest is held. Its back is bare and relaxed. For this record DFT relaxed all but the 32 held atoms of the slab's 96 (Mg₄₈O₄₈), in a periodic cell of 11.87 by 11.87 Å at 90° (1.41 nm²) that is 25 Å high.", "dft": "Plane-wave PAW DFT in our DFT code, with a cutoff of 570 eV (around which the plane waves fade out), the Γ point alone, Gaussian smearing of 0.02 eV and a dipole correction. Each gas is one molecule in a box, at the same cutoff. Structures were converged on r²SCAN+rVV10's own forces, to 0.03 eV/Å unless a doubt says otherwise, by our optimiser, in which a learned potential only chooses the next point. Each energy is then a single point with a search for lower electronic states, magnetic ones included. The values in HSE06-D3(BJ), rev-vdW-DF2, RPBE and ωB97M-V are such single points on r²SCAN+rVV10's structures, and not those methods' own minima or saddles. RPBE has no dispersion term, so can put a state that dispersion binds, as it does a large adsorbed molecule, far too high.", "search": "Each changed surface was searched with the potential PET-MAD-S 1.6, learned from r²SCAN without spin, with D3(BJ) added, in 528 to 768 relaxations from random starts, short hot dynamics, ligands placed anew, hops of anions and hops of protons. Only forms in which every ligand is whole and bonded to the reacting atom, and no other metal atom has moved by over 1.6 Å, were counted. Those counts include a deeper search, from new starts and with more moves of anions, for the surface with 2 Cl on its Mg atom and 2 H on its O atoms, the surface with 2 Cl and 1 NH₃ on its Mg atom and 2 H on its O atoms and the surface without its Mg atom and with 2 H in its place. Some of its starts had the Cl and OH where other ligands' searches had put them. The vacancy was also searched without the limit on moves, which gained 0.1 eV at most. Molecules' shapes and spins were searched with the learned potential OrbMol-v2. DFT relaxed the lowest one or few of each, and its own lowest is given. A lower form may exist.", "crystal": "The bulk crystal is MgO in the space group Fm-3m, relaxed in r²SCAN+rVV10, with a 8×8×8 mesh of k-points."}, "known_errors": ["This sort of step hasn't been checked against measurements on surfaces.", "A search with twice the effort and another seed led DFT to a form of one of the changed surfaces over 0.1 eV lower in 11 of 46 repeated cases (by up to 1.33 eV). Those repeats were made without any deeper search. On halides, slabs with 1.5 to 2.1 times the atoms changed 12 cases' energies by 0.076 eV on average (2.1% of their mean size), and by at most 0.22. VASP, on the same structures and where it found the same total moments, changed 26 cases' energies by 0.035 eV on average (1.3% of their mean size), and by at most 0.18. A finer k-mesh changed 24 cases' energies by 0.007 eV on average (0.2% of their mean size), and by at most 0.08.", "With two or more ligands on the atom, one search alone can miss a far lower form. ", "Molecules and crystals passed our check of the changes between like cases, against measured or tabulated enthalpies, which include the vibrations that these energies lack. r²SCAN+rVV10's mean errors, with their shares of the enthalpies' mean size, were 0.17 eV (5%) for 19 sublimations of halides, 0.10 eV (9%) for 13 gaseous dimers and adducts, 0.31 eV (33%) for 9 gas reactions that each exchange two to four F for Cl (half of it from InF₃ alone) and 0.33 eV (35%) for 4 reactions that form gaseous acetylacetonates. In the first two groups its values mostly lie above the enthalpies. On r²SCAN+rVV10's structures the four shares were 4, 8, 50 and 52% in HSE06-D3(BJ); 11, 10, 39 and 46% in rev-vdW-DF2; 43, 42, 41 and 53% in RPBE; 4, 5, 35 and 24% in ωB97M-V.", "Energies are electronic ones, extrapolated to no smearing, with no zero-point, thermal or entropy terms and no spin–orbit coupling. They hold for this slab and coverage, and the slab's size wasn't varied for this case.", "These are differences between minima. No barrier was calculated, nor any decomposition of the ligands, and each gas is the one written molecule, though some would condense or form larger ones."], "values": [{"quantity": "energy to take up the last ligand", "definition": "[the surface with 2 Cl on its Mg atom and 2 H on its O atoms] + NH₃ → [the surface with 2 Cl and 1 NH₃ on its Mg atom and 2 H on its O atoms]", "eV": {"r²SCAN+rVV10": -0.86, "HSE06-D3(BJ)": -0.85, "rev-vdW-DF2": -0.74, "RPBE": -0.33, "ωB97M-V": -0.85}, "agreement": "The 4 methods with dispersion agree on the sign, and span 0.12 eV, or 14% of r²SCAN+rVV10's value. RPBE, without dispersion, has the same sign as r²SCAN+rVV10."}, {"quantity": "energy for the atom to leave with its ligands", "definition": "[the surface with 2 Cl and 1 NH₃ on its Mg atom and 2 H on its O atoms] → [the surface without its Mg atom and with 2 H in its place] + MgCl₂(NH₃)", "eV": {"r²SCAN+rVV10": 2.98, "HSE06-D3(BJ)": 3.4, "rev-vdW-DF2": 2.56, "RPBE": 1.43, "ωB97M-V": 2.91}, "agreement": "The 4 methods with dispersion agree on the sign, and span 0.84 eV, or 28% of r²SCAN+rVV10's value. RPBE, without dispersion, has the same sign as r²SCAN+rVV10."}, {"quantity": "energy of the whole removal from this site", "definition": "[the starting surface] + 2 HCl + NH₃ → [the surface without its Mg atom and with 2 H in its place] + MgCl₂(NH₃)", "eV": {"r²SCAN+rVV10": -0.26, "HSE06-D3(BJ)": -0.01, "rev-vdW-DF2": -0.16, "RPBE": -0.24, "ωB97M-V": -0.19}, "agreement": "The 4 methods with dispersion agree on the sign, and span 0.25 eV, or 96% of r²SCAN+rVV10's value. RPBE, without dispersion, has the same sign as r²SCAN+rVV10."}, {"quantity": "energy of the whole removal from the bulk crystal", "definition": "[one Mg atom's share of the bulk crystal] + 2 HCl + NH₃ → MgCl₂(NH₃) + H₂O", "eV": {"r²SCAN+rVV10": 0.19, "HSE06-D3(BJ)": 0.35, "rev-vdW-DF2": 0.1, "RPBE": -0.46, "ωB97M-V": 0.2}, "agreement": "The 4 methods with dispersion agree on the sign, and span 0.25 eV, or 132% of r²SCAN+rVV10's value. RPBE, without dispersion, has the opposite sign to r²SCAN+rVV10."}], "notes": ["In the search for the surface with 2 Cl on its Mg atom and 2 H on its O atoms, the learned potential met a form 0.20 eV below its own lowest, in which a ligand was no longer bonded to the reacting atom, and which DFT didn't calculate. That form was passed over, so the state may be metastable.", "In the search for the surface with 2 Cl and 1 NH₃ on its Mg atom and 2 H on its O atoms, the learned potential met a form 0.49 eV below its own lowest, in which a ligand was no longer bonded to the reacting atom, and which DFT didn't calculate. That form was passed over, so the state may be metastable."], "states": {"about": "All of these are r²SCAN+rVV10's, unless a key names another method. An atom's number is its place in the cell, and a bonded neighbour is any atom within about 1.3 times the sum of the covalent radii. A slab's gap and edges are those of the whole thin slab at its k-points, surface states and underside included, so they aren't the material's own. Where a molecule has no bound empty level, its LUMO is a state of its box. The dipole is the whole cell's, and is positive where its positive end is on top. Numbers differ from state to state. Positions are those of the reacting atom, its ligands and their bonded neighbours, or of the atoms around a vacancy, with the vacuum along +z.", "each": [{"state": "the starting surface", "formula": "Mg₄₈O₄₈", "bonded_neighbours_Å": {"Mg74": "O58 2.08, O90 2.10, O89 2.10, O85 2.10, O86 2.10"}, "bonds_that_tie_it_to_the_surface_Å": {"Mg74": [2.08, 2.1, 2.1, 2.1, 2.1]}, "bader_charges_e": {"Mg74": 1.74}, "gap_eV": {"r²SCAN+rVV10": 4.09, "HSE06-D3(BJ)": 4.89}, "band_edges_from_the_vacuum_eV": {"r²SCAN+rVV10": {"highest_filled": -5.45, "lowest_empty": -1.36}, "HSE06-D3(BJ)": {"highest_filled": -6.1, "lowest_empty": -1.22}}, "dipole_e_Å": 0.0, "positions_Å": "O58 5.91 2.96 8.12; Mg74 5.91 2.96 10.20; O85 4.43 1.48 10.24; O86 4.43 4.44 10.24; O89 7.40 1.48 10.24; O90 7.40 4.44 10.24"}, {"state": "the surface with 2 Cl on its Mg atom and 2 H on its O atoms", "formula": "Mg₄₈H₂O₄₈Cl₂", "bonded_neighbours_Å": {"Mg74": "O89 1.98, O85 1.99, Cl99 2.37, Cl100 2.37", "H97": "O90 0.98", "H98": "O86 0.98"}, "bonds_that_tie_it_to_the_surface_Å": {"Mg74": [1.98, 1.99]}, "ligands'_bonds_to_metal_atoms_Å": ["Cl: Cl99–Mg74 2.37", "Cl: Cl100–Mg73 2.51, Cl100–Mg74 2.37"], "rise_from_its_starting_place_Å": 1.2, "bader_charges_e": {"Mg74": 1.72, "Cl99": -0.81, "Cl100": -0.89, "sum over the ligands": -1.69}, "gap_eV": {"r²SCAN+rVV10": 4.16, "HSE06-D3(BJ)": 4.97}, "dipole_e_Å": -0.8}, {"state": "the surface with 2 Cl and 1 NH₃ on its Mg atom and 2 H on its O atoms", "formula": "Mg₄₈NH₅O₄₈Cl₂", "other_starts_relaxed_by_dft_lie_higher_by_eV": [0.42, 0.42, 0.49], "bonded_neighbours_Å": {"Mg74": "O86 2.02, O85 2.02, N101 2.31, Cl99 2.49, Cl97 2.53", "H98": "O90 0.98", "H100": "O89 0.98"}, "bonds_that_tie_it_to_the_surface_Å": {"Mg74": [2.02, 2.02]}, "ligands'_bonds_to_metal_atoms_Å": ["Cl: Cl97–Mg74 2.53, Cl97–Mg75 2.72", "Cl: Cl99–Mg73 2.75, Cl99–Mg74 2.49", "NH₃: N101–Mg70 2.55, N101–Mg74 2.31"], "rise_from_its_starting_place_Å": 1.17, "bader_charges_e": {"Mg74": 1.74, "Cl97": -0.84, "Cl99": -0.84, "N101": -1.21, "sum over the ligands": -1.7}, "gap_eV": {"r²SCAN+rVV10": 4.12, "HSE06-D3(BJ)": 4.94}, "band_edges_from_the_vacuum_eV": {"r²SCAN+rVV10": {"highest_filled": -5.99, "lowest_empty": -1.87}, "HSE06-D3(BJ)": {"highest_filled": -6.7, "lowest_empty": -1.76}}, "dipole_e_Å": -0.43, "positions_Å": "Mg70 2.84 2.95 10.14; Mg73 5.83 -0.05 10.31; Mg74 5.11 2.96 11.37; Mg75 5.83 5.97 10.31; O85 4.34 1.47 10.24; O86 4.34 4.45 10.24; O89 7.60 1.44 10.32; O90 7.60 4.47 10.32; Cl97 6.05 4.83 12.78; H98 7.27 4.42 11.24; Cl99 6.04 1.14 12.78; H100 7.26 1.51 11.23; N101 3.20 3.04 12.66; H102 2.98 2.14 13.08; H103 2.32 3.53 12.50; H104 3.70 3.58 13.37"}, {"state": "NH₃", "formula": "NH₃", "bader_charges_e": {"N1": -1.05}}, {"state": "the surface without its Mg atom and with 2 H in its place", "formula": "Mg₄₇H₂O₄₈", "other_starts_relaxed_by_dft_lie_higher_by_eV": [0.28], "bonded_neighbours_Å": {"H96": "O84 0.97", "H97": "O89 0.97", "O89": "H97 0.97, Mg78 2.12, Mg42 2.19, Mg74 2.20, Mg77 2.20", "O84": "H96 0.97, Mg69 2.12, Mg37 2.19, Mg70 2.20, Mg73 2.20", "O58": "Mg10 2.01, Mg42 2.04, Mg37 2.04, Mg38 2.06, Mg41 2.06", "O88": "Mg76 2.01, Mg73 2.05, Mg77 2.05, Mg41 2.10", "O85": "Mg71 2.01, Mg70 2.05, Mg74 2.05, Mg38 2.10"}, "gap_eV": {"r²SCAN+rVV10": 3.96, "HSE06-D3(BJ)": 4.78}, "dipole_e_Å": 0.04, "positions_Å": "O58 5.91 2.96 8.05; O84 4.41 1.46 10.28; O85 4.33 4.55 10.27; O88 7.50 1.37 10.27; O89 7.42 4.46 10.28; H96 5.07 2.12 10.54; H97 6.75 3.80 10.54"}, {"state": "MgCl₂(NH₃)", "formula": "MgNH₃Cl₂", "bonded_neighbours_Å": {"Mg1": "N4 2.13, Cl2 2.21, Cl3 2.21"}, "bader_charges_e": {"Mg1": 1.71, "Cl2": -0.87, "Cl3": -0.87, "N4": -1.19}, "homo_lumo_gap_eV": {"r²SCAN+rVV10": 5.77, "HSE06-D3(BJ)": 6.13}, "positions_Å": "Mg1 8.41 8.99 8.49; Cl2 7.71 9.79 10.43; Cl3 9.50 9.32 6.60; N4 7.71 6.97 8.40; H5 6.79 6.87 8.82; H6 8.31 6.32 8.90; H7 7.66 6.64 7.44"}, {"state": "HCl", "formula": "HCl", "bonded_neighbours_Å": {"H1": "Cl2 1.28"}, "bader_charges_e": {"H1": 0.29, "Cl2": -0.29}}, {"state": "H₂O", "formula": "H₂O", "bonded_neighbours_Å": {"H1": "O2 0.96"}, "bader_charges_e": {"H1": 0.57, "O2": -1.14}}]}, "run_times": ["r²SCAN+rVV10 relaxation in our DFT code, with the learned potential PET-MAD choosing the steps, 10 runs (96 to 104 atoms): 30 to 123 s each on 16 vCPUs (AMD EPYC, Intel Xeon).", "r²SCAN+rVV10 single point in our DFT code, with a search for lower electronic states, 10 runs (96 to 104 atoms): 42 to 235 s each on 16 vCPUs (AMD EPYC, Intel Xeon).", "search for low forms with the learned potential PET-MAD and D3(BJ), 17 runs (97 to 124 atoms): 858 to 2,909 s each on 16 vCPUs (AMD EPYC, Intel Xeon).", "search for low forms with the learned potential PET-MAD and D3(BJ) (96 atoms): 1,757 s on 32 vCPUs (AMD EPYC).", "rev-vdW-DF2 single point in our DFT code, with a search for lower electronic states, 5 runs (96 to 104 atoms): 24 to 179 s each on 16 vCPUs (AMD EPYC, Intel Xeon).", "RPBE single point in our DFT code, with a search for lower electronic states, 5 runs (96 to 104 atoms): 19 to 96 s each on 16 vCPUs (AMD EPYC, Intel Xeon).", "HSE06-D3(BJ) single point in our DFT code, with a search for lower electronic states, 2 runs (96 to 104 atoms): 13 to 14 s each on one H100.", "ωB97M-V single point in our DFT code, with a search for lower electronic states, 3 runs (96 to 97 atoms): 21 to 29 s each on one H200.", "HSE06-D3(BJ) single point in our DFT code, with a search for lower electronic states (100 atoms): 380 s on 16 vCPUs (Intel Xeon).", "ωB97M-V single point in our DFT code, with a search for lower electronic states (100 atoms): 949 s on 16 vCPUs (AMD EPYC).", "ωB97M-V single point in our DFT code, with a search for lower electronic states (104 atoms): 28 s on one H100.", "search for a molecule's low forms with the learned potential OrbMol-v2, 4 runs (2 to 7 atoms): 8 to 17 s each on 8 vCPUs (AMD EPYC).", "r²SCAN+rVV10 relaxation of a molecule in our DFT code, with the learned potential OrbMol-v2 choosing the steps, 4 runs (2 to 7 atoms): 13 to 19 s each on 16 vCPUs (AMD EPYC).", "r²SCAN+rVV10 single point of a molecule in our DFT code, with a search for lower electronic states, 4 runs (2 to 7 atoms): 32 to 38 s each on 8 vCPUs (AMD EPYC).", "rev-vdW-DF2 single point of a molecule in our DFT code, with a search for lower electronic states, 4 runs (2 to 7 atoms): 18 to 32 s each on 8 vCPUs (AMD EPYC).", "RPBE single point of a molecule in our DFT code, with a search for lower electronic states, 4 runs (2 to 7 atoms): 9 to 17 s each on 8 vCPUs (AMD EPYC).", "HSE06-D3(BJ) single point of a molecule in our DFT code, with a search for lower electronic states, 4 runs (2 to 7 atoms): 17 to 38 s each on 8 vCPUs (AMD EPYC).", "ωB97M-V single point of a molecule in our DFT code, with a search for lower electronic states, 3 runs (2 to 4 atoms): 60 to 68 s each on 8 vCPUs (AMD EPYC).", "HSE06-D3(BJ) single point in our DFT code, with a search for lower electronic states, 2 runs (97 atoms): 15 to 19 s each on one H200.", "a run of our DFT code that needed more memory (7 atoms): 45 s on 8 vCPUs (AMD EPYC).", "ωB97M-V single point of a molecule in our DFT code, with a search for lower electronic states (7 atoms): 19 s on one H200.", "r²SCAN+rVV10 single point of the bulk crystal in our DFT code, with a search for lower electronic states (2 atoms): 5 s on 16 vCPUs (AMD EPYC).", "rev-vdW-DF2 single point of the bulk crystal in our DFT code, with a search for lower electronic states (2 atoms): 4 s on 16 vCPUs (AMD EPYC).", "RPBE single point of the bulk crystal in our DFT code, with a search for lower electronic states (2 atoms): 4 s on 16 vCPUs (AMD EPYC).", "HSE06-D3(BJ) single point of the bulk crystal in our DFT code, with a search for lower electronic states (2 atoms): 14 s on one H200.", "ωB97M-V single point of the bulk crystal in our DFT code, with a search for lower electronic states (2 atoms): 16 s on one H100."]}